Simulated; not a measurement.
{"formula": "BaGe6", "space_group": "Cmcm", "property": "orbital make-up of the electronic states", "method": {"name": "r²SCAN, with Löwdin's projections of the states", "program": "our DFT code", "known_error": "In our tests on 61 crystals, our DFT code and VASP agreed within 0.05 eV on a centre and 1 point on a share nine times in ten, but another choice of orbitals often changes a share by 10 to 60% of itself, and typically moves a centre by 0.1 eV, or by 0.3 for an early metal's d and 0.7 for a metal's p."}, "notes": ["Our DFT code projects the states on free atoms' orbitals, made orthogonal by Löwdin's method, and our own script averages over energy, so counts and shares are approximate.", "A shell's centre is the mean energy of the middle 80% of its filled states, over all its element's atoms, and its marks are the means around their 10% and 90% points. Its count includes its share of the bonds, so a formally empty shell has one too.", "Energies are from the Fermi level, and states are counted down to −17 eV. A shell may have gaps between its marks, so its centre is a mean and needn't be a level. Weight in a distant band can pull a mark far out, and the centre too.", "Densities of states are of both spins, and are converged to about 5%, except beside narrow peaks and in dips. Those at the Fermi level are averaged over about 0.1 eV, so beside a steep edge they take in its tail.", "The rest of the states lies in shells that aren't named, such as most elements' outer s, or in no orbital, as between the atoms. Most metals' empty p shells aren't projected on, so their neighbours' counts and shares take in part of that weight.", "The empty d shell of Ba is projected on for the shares, and not for the counts.", "The d shell of Ba is wide enough to take in part of the neighbours' states, so its weight at the Fermi level can be too high.", "These states are calculated without spin–orbit coupling, which would split Ba 5p."], "structure": {"cell": {"a": 4.766, "b": 10.827, "c": 12.526}, "sites": [["Ba", "4c", 0, 0.2281, 0.25], ["Ge", "8f", 0, 0.0564, 0.6474], ["Ge", "8f", 0, 0.2515, 0.5374], ["Ge", "8f", 0, 0.4762, 0.5987]], "relaxed_in": "r²SCAN", "starting_structure": "a measured one from the Crystallography Open Database"}, "values": {"filled_shells": {"Ba 5p": {"electrons_per_atom": 6.0, "centre_eV": -14.34, "lower_mark_eV": -14.5, "upper_mark_eV": -13.3}, "Ge 4s": {"electrons_per_atom": 1.4, "centre_eV": -8.87, "lower_mark_eV": -11.9, "upper_mark_eV": -3.7}, "Ge 4p": {"electrons_per_atom": 2.8, "centre_eV": -3.8, "lower_mark_eV": -9.5, "upper_mark_eV": -1.2}}, "states_at_the_fermi_level_per_eV_per_atom": 0.31, "mean_states_per_eV_per_atom_in_ranges_from_the_fermi_level": {"−1.5 to 0 eV": 0.24, "−0.3 to 0 eV": 0.29, "0 to 0.3 eV": 0.3, "0 to 1.5 eV": 0.42}, "shares_at_the_fermi_level_percent": {"Ge 4p": 62, "Ge 4s": 21, "Ba 5d": 13, "the rest": 4}, "states_at_the_fermi_level_per_eV_per_atom_of_its_element": {"Ba 5d": 0.29, "Ge 4s": 0.077, "Ge 4p": 0.23}}, "ground_state": {"method": "r²SCAN", "program": "our DFT code", "energy_above_hull_meV_per_atom": 91, "magnetic_order": "none"}, "notes_on_the_results": {"notes": ["Within 1.5 eV of the Fermi level the density of states, per eV and atom and averaged over about 0.1 eV, is highest (0.61) at +1.40 eV. Within 1.5 eV of the Fermi level it is lowest (0.15) at −1.20 eV."]}, "run_times": {"this_property": ["Our DFT code, r²SCAN single point with density of states, 2 runs (14 atoms, 192 k-points, 1,350-point k-mesh for the density of states): 54 to 67 s each on 16 vCPUs (AMD EPYC).", "Of these, the runs added for the analysis of the shells (methods run: r²SCAN) used 14 vCPU-minutes.", "Of these, the runs added for the analysis of the Fermi level (methods run: r²SCAN) used 18 vCPU-minutes.", "A calculation may also rest on runs that weren't added for it."]}}